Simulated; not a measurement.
{"formula": "Cs2KNaTe2", "space_group": "Ibam", "property": "Bader charges", "method": {"name": "r²SCAN+rVV10, with Bader's analysis of the density", "program": "our DFT code", "known_error": "In our tests on over 100 crystals, our DFT code's and VASP's mean charges of an element differed by 0.01 e in the median, and by about 0.3 e at most, in perchlorates, where our DFT code's match a calculation with all the electrons."}, "notes": ["A Bader charge is not an oxidation state: in a salt it's usually smaller, and in an alloy it also counts how the atoms share the space.", "Our own script averages the atoms' charges, and gives any maximum of the density on a bond between two like atoms of a non-metal or metalloid to those atoms.", "The values leave out spin–orbit coupling.", "The remaining notes are on the crystal's structure and ground state.", "The gap in r²SCAN+rVV10 is typically 20 to 30% too narrow, by our tests.", "With spin–orbit coupling a gap in r²SCAN+rVV10 is usually too narrow, so it needn't be nearer the real one than the gap without."], "values": {"mean_charges_e": {"Cs": 0.74, "K": 0.74, "Na": 0.82, "Te": -1.52}, "mean_basin_volumes_Å3": {"Cs": 44.1, "K": 22.8, "Na": 11.2, "Te": 65.6}}, "structure": {"cell": {"a": 7.736, "b": 17.406, "c": 7.64}, "sites": [["Cs", "8j", 0.2515, 0.3259, 0], ["K", "4a", 0, 0, 0.25], ["Na", "4b", 0.5, 0, 0.25], ["Te", "8j", 0.2267, 0.607, 0]], "relaxed_in": "r²SCAN+rVV10", "starting_structure": "a calculated one from the Alexandria database"}, "ground_state": {"method": "r²SCAN+rVV10", "program": "our DFT code", "energy_above_hull_meV_per_atom": 21, "magnetic_order": "none"}, "run_times": {"this_property": ["Our DFT code, r²SCAN+rVV10 single point with Bader charges (12 atoms, 75 k-points): 44 s on 4 vCPUs (Intel Xeon)."]}}